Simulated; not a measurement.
{"material": "amorphous Zn₇₃Mg₂₀In₇ oxide", "family": "amorphous oxide semiconductors", "design": {"base": "Zn", "second": "In", "second_percent": 7, "third": "Mg", "third_percent": 20, "fourth": null, "fourth_percent": 0}, "nominal_atomic_percent": {"In": 3.44, "Mg": 9.83, "O": 50.86, "Zn": 35.87}, "method": "One cell of this glass, which learned potentials quenched from the melt and DFT then relaxed. One cell's values scatter about the glass's. Springs kept the hot anions from pairing. So fast a quench leaves more disorder than a real glass has, and the composition may really crystallise or unmix. VASP then calculated the cells in r²SCAN+rVV10 at one k-point, without spin. A cell counts as relaxed if no force is over 0.15 eV/Å. A learned potential proposes how the ions follow a strain or a field, and directions in which it slides are pinned. That can leave one cell's modulus a fifth too high. The moduli are Voigt's averages, an upper bound. Neighbours are counted within 1.32 times the cation's usual distance to its three nearest anions, and their means are over the cations. The mean bond length averages each kind of bond's median. The formation energy is from the elements' crystals and molecules, whose runs had their own cutoff and k-meshes, with no correction. The electrons' responses are plain r²SCAN's. ε∞ is from our DFT code, by perturbation theory on a 3×3×3 mesh, with the cells as VASP had relaxed them. The ions' part of κ is VASP's, with Born charges from a finite field at one k-point. The spectrum is VASP's, of independent electrons on a 3×3×3 mesh, with the empty bands raised by HSE06's shift. Tauc's line is fitted where α is 30,000 to 200,000 per cm, and no gap is given where it ends well below the cells' lowest transitions. The index is at 633 nm, from our DFT code's ε∞, with that spectrum's dispersion.", "check_against_measurements": {"summary": "Against measurements on dense films and bulk glasses of oxides and oxynitrides, this method's mean error, and its root-mean-square error in a change, were: density 1% low and 5% (45 cases); Young's modulus 18% low and 21% (29 cases); index 1% high and 3% (34 cases); dielectric constant κ 3% low and 37% (76 cases); Tauc gap 13% low and 23% (31 cases, and 1 with no value). Over amorphous materials of all sorts, they were 1% high and 2% for 50 bond lengths, and 1% high and 13% for 53 coordination numbers. No formation energy or thermal conductivity was compared. Those cases had ε∞ from VASP's finite field at one k-point, so the index and κ with our DFT code's ε∞ haven't been compared with measurements.", "properties": {"density": {"bar": "met", "least_change_taken_as_resolved": "12%"}, "Young's modulus": {"bar": "missed, with an error in a change of 21% (23% among films), against a bar of 11% and 64% for predicting no change", "least_change_taken_as_resolved": "26%"}, "refractive index": {"bar": "missed, with an error in a change of 4.1% among films, against a bar of 3.5% and 19% for predicting no change", "least_change_taken_as_resolved": "7%"}, "dielectric constant κ": {"bar": "missed, with an error in a change of 37% (45% among films), against a bar of 15% and 90% for predicting no change", "least_change_taken_as_resolved": "57%"}, "mean bond length": {"bar": "missed, with an error in a change of 2.7% among films, against a bar of 2% and 22% for predicting no change", "least_change_taken_as_resolved": "4%"}, "mean coordination number": {"bar": "missed, with an error in a change of 13% (15% among films), against a bar of 10% and 69% for predicting no change", "least_change_taken_as_resolved": "17%"}}}, "atoms_in_the_cell": {"In": 4, "Mg": 9, "O": 51, "Zn": 36}, "density_g_per_cm3": 5.069, "youngs_modulus_gpa": 88.153, "mean_coordination": 4.122, "mean_bond_length_angstrom": 1.99, "formation_energy_ev_per_atom": -1.76, "static_dielectric_constant": 11.922, "refractive_index": 2.043, "bulk_modulus_gpa": 100.555, "shear_modulus_gpa": 32.555, "electronic_dielectric_constant": 3.936, "hse06_gap_between_levels_at_gamma_ev": 2.691, "failures": [], "structure_from_the_learned_potential": {"cubic_cell_side_angstrom": 10.811, "positions_angstrom": {"In": [[0.784, 0.258, 6.866], [0.428, 5.527, 9.824], [2.038, 3.833, 3.985], [1.554, 7.033, 2.178]], "Mg": [[9.379, 7.823, 0.134], [4.567, 4.511, 1.996], [5.288, 4.436, 9.993], [7.766, 7.871, 4.283], [6.8, 9.875, 0.602], [3.33, 1.755, 1.172], [6.621, 8.612, 8.613], [4.811, 7.673, 2.82], [3.098, 6.292, 8.09]], "O": [[10.681, 4.165, 0.816], [4.562, 9.126, 4.173], [2.019, 5.87, 0.443], [9.611, 1.42, 10.058], [9.48, 7.552, 5.416], [1.942, 2.353, 10.528], [5.885, 8.378, 10.446], [4.961, 2.883, 0.474], [8.1, 9.67, 7.756], [8.182, 1.646, 7.305], [10.429, 7.352, 1.682], [6.796, 0.75, 10.223], [3.319, 7.407, 6.492], [0.313, 10.732, 4.923], [5.209, 9.405, 7.423], [8.641, 9.551, 10.748], [2.443, 0.336, 2.382], [9.748, 4.125, 9.018], [1.173, 5.724, 3.99], [0.39, 2.689, 3.435], [2.783, 3.506, 5.844], [9.99, 0.619, 2.108], [5.818, 3.849, 3.362], [7.019, 3.929, 9.218], [8.104, 2.97, 1.283], [10.309, 7.309, 9.274], [6.351, 6.891, 5.425], [3.279, 8.25, 1.609], [6.064, 4.046, 6.156], [0.3, 9.092, 7.274], [7.616, 6.911, 8.096], [1.079, 10.116, 10.344], [2.99, 3.395, 2.254], [4.718, 5.259, 8.247], [2.752, 0.065, 7.64], [1.634, 8.334, 3.968], [5.044, 5.808, 0.585], [9.027, 5.042, 3.506], [3.972, 6.009, 3.551], [8.335, 6.14, 0.282], [6.606, 0.244, 2.214], [2.81, 7.861, 9.269], [8.125, 2.186, 4.116], [1.698, 5.036, 8.294], [0.493, 2.106, 7.664], [10.318, 4.199, 6.008], [4.862, 2.131, 8.019], [7.823, 9.874, 4.542], [3.812, 0.267, 10.698], [6.731, 7.764, 2.561], [5.785, 0.836, 5.466]], "Zn": [[5.553, 5.366, 4.557], [8.352, 2.923, 10.173], [7.692, 0.033, 6.222], [9.587, 5.583, 1.739], [0.09, 8.807, 5.094], [9.676, 3.168, 4.519], [0.76, 0.757, 3.268], [10.02, 2.54, 1.67], [10.186, 5.851, 4.892], [4.229, 3.754, 7.045], [6.512, 1.851, 1.158], [5.954, 10.42, 3.911], [2.592, 9.846, 0.772], [1.824, 3.992, 0.844], [6.7, 2.796, 7.657], [5.071, 1.388, 9.774], [5.035, 8.24, 5.857], [2.342, 0.717, 9.469], [9.267, 8.059, 7.455], [8.255, 5.518, 9.257], [8.409, 0.413, 3.217], [3.328, 9.001, 7.818], [0.281, 2.536, 9.606], [4.079, 7.44, 10.715], [8.342, 0.201, 9.127], [2.875, 9.719, 3.544], [2.612, 6.816, 4.856], [6.319, 5.837, 7.168], [7.647, 3.898, 2.881], [6.315, 2.551, 4.823], [4.651, 0.48, 6.972], [6.677, 6.922, 0.83], [0.938, 8.604, 9.095], [9.49, 3.031, 7.358], [1.226, 3.83, 6.948], [10.178, 10.642, 0.355]]}}, "structure_relaxed_by_dft": {"cubic_cell_side_angstrom": 10.802, "positions_angstrom": {"In": [[0.777, 0.252, 6.861], [0.419, 5.53, 9.838], [2.036, 3.834, 3.972], [1.572, 7.015, 2.189]], "Mg": [[9.367, 7.819, 0.121], [4.564, 4.508, 2.001], [5.292, 4.441, 9.994], [7.748, 7.859, 4.307], [6.781, 9.913, 0.548], [3.335, 1.741, 1.174], [6.623, 8.613, 8.609], [4.791, 7.67, 2.829], [3.083, 6.279, 8.1]], "O": [[10.691, 4.159, 0.804], [4.548, 9.119, 4.175], [2.029, 5.866, 0.447], [9.614, 1.422, 10.026], [9.457, 7.548, 5.413], [1.947, 2.34, 10.521], [5.888, 8.374, 10.443], [4.954, 2.886, 0.472], [8.087, 9.668, 7.734], [8.163, 1.65, 7.287], [10.456, 7.348, 1.638], [6.804, 0.784, 10.185], [3.318, 7.39, 6.508], [0.377, 10.716, 4.907], [5.21, 9.4, 7.426], [8.617, 9.542, 10.725], [2.461, 0.334, 2.376], [9.741, 4.124, 9.016], [1.162, 5.715, 3.992], [0.39, 2.686, 3.427], [2.783, 3.534, 5.835], [9.984, 0.619, 2.093], [5.809, 3.847, 3.361], [7.012, 3.932, 9.215], [8.11, 2.975, 1.275], [10.292, 7.294, 9.256], [6.342, 6.886, 5.441], [3.283, 8.234, 1.613], [6.064, 4.049, 6.155], [0.294, 9.084, 7.264], [7.605, 6.917, 8.103], [1.081, 10.105, 10.333], [3.003, 3.375, 2.258], [4.711, 5.258, 8.261], [2.742, 0.06, 7.633], [1.628, 8.308, 3.966], [5.05, 5.799, 0.598], [9.032, 5.02, 3.499], [3.951, 6.005, 3.542], [8.339, 6.135, 0.289], [6.589, 0.239, 2.187], [2.797, 7.845, 9.273], [8.115, 2.17, 4.105], [1.696, 5.01, 8.324], [0.488, 2.102, 7.644], [10.296, 4.194, 6.004], [4.836, 2.128, 8.001], [7.815, 9.86, 4.522], [3.822, 0.258, 10.689], [6.713, 7.682, 2.616], [5.77, 0.829, 5.45]], "Zn": [[5.547, 5.369, 4.556], [8.362, 2.934, 10.164], [7.663, 0.033, 6.201], [9.596, 5.582, 1.743], [0.088, 8.795, 5.085], [9.664, 3.164, 4.506], [0.766, 0.758, 3.238], [10.016, 2.548, 1.677], [10.165, 5.848, 4.903], [4.215, 3.764, 7.052], [6.509, 1.865, 1.151], [5.942, 10.407, 3.888], [2.595, 9.825, 0.774], [1.848, 3.982, 0.842], [6.679, 2.793, 7.667], [5.06, 1.398, 9.759], [5.023, 8.238, 5.859], [2.343, 0.711, 9.46], [9.253, 8.051, 7.441], [8.247, 5.517, 9.251], [8.407, 0.401, 3.195], [3.34, 8.996, 7.844], [0.293, 2.55, 9.588], [4.081, 7.423, 10.714], [8.352, 0.228, 9.074], [2.848, 9.719, 3.572], [2.599, 6.797, 4.879], [6.316, 5.832, 7.17], [7.636, 3.895, 2.875], [6.31, 2.551, 4.826], [4.623, 0.479, 6.948], [6.682, 6.918, 0.848], [0.93, 8.591, 9.088], [9.47, 3.035, 7.357], [1.221, 3.833, 6.943], [10.16, 10.638, 0.334]]}}, "run_times": ["r²SCAN response to a field in our DFT code, 4 runs (98 to 102 atoms): 27 to 33 s each on one H100."]}